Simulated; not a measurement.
{"formula": "PrSn3", "space_group": "Pm-3m", "property": "electron–phonon coupling and superconductivity", "method": {"name": "Harmonic phonons and their coupling to the electrons by linear response in r²SCAN, without spin–orbit coupling, and then the isotropic Eliashberg equations, with an assumed μ* of 0.13, the conventional value (arXiv:cond-mat/9604124), which we take at the phonons' root mean square energy", "program": "our DFT code", "known_error": "In our tests on 39 superconductors it gave 0.3 to 5.5 times the measured transition temperature, and typically 1.3 times, on 20 its λ was typically 1.5 times the value inferred from experiment, and a few metals that hardly superconduct, or don't, got transitions of up to 12 K, but no crystal in those tests has 4f moments."}, "notes": ["The mesh of phonons stands for a supercell 14 Å wide. The electrons' smearing of 0.4 eV, with which the phonons were calculated, can hide a weak charge-density wave. For the sums over the Fermi surface, the phonons and their coupling were interpolated onto a much denser mesh.", "The 4f moments of Pr, which would break the pairs and could remove any transition, are left out.", "Our own script gets the gap at 0 K, which is Δ and not 2Δ, from the isotropic transition by Mitrović's fit, the coherence length from that gap, and the penetration depth from λ and the plasma energy, as means over directions for a crystal without defects.", "The remaining notes are on the crystal's structure and ground state.", "Pr is calculated as trivalent, with its 4f electrons held in the core, so their moment and levels are left out. Its PAW file is pslibrary's, regenerated with an added f projector that was set by agreement with VASP.", "r²SCAN puts grey tin, the reference for Sn, about 0.1 eV per atom too far below white tin, the metal (against the real difference in Mehl et al., arXiv:2010.07168). So a metal's formation energy can be about 0.1 eV too high for each Sn atom, as our fit to measured intermetallics also finds, with a wide scatter. That changes its energy above the hull only where elemental Sn is a competing phase.", "The ground state's values with spin–orbit coupling are our DFT code's without it, plus the changes that VASP finds in r²SCAN, since our DFT code can't add it with our PAW files that hold 4f electrons in the core."], "structure": {"cell": {"a": 4.78}, "sites": [["Pr", "1a", 0, 0, 0], ["Sn", "3c", 0, 0.5, 0.5]], "relaxed_in": "r²SCAN", "starting_structure": "a measured one from the Crystallography Open Database"}, "values": {"electron_phonon_coupling_lambda": 1.29, "lambda_by_the_element_that_moves": {"Pr": 0.39, "Sn": 0.9}, "three_lowest_branches_share_of_lambda_percent": 46, "most_strongly_coupled_share_of_the_zone_that_gives_half_of_lambda_percent": 44, "superconducting_temperature_without_4f_moments_K": 7.3, "superconducting_temperature_at_other_mu_star_without_4f_moments_K": {"0.10": 8.4, "0.16": 6.3}, "superconducting_temperature_anisotropic_without_4f_moments_K": 7.4, "superconducting_temperature_by_mcmillans_formula_without_4f_moments_K": 7.1, "superconducting_temperature_by_allen_and_dynes_formula_without_4f_moments_K": 7.7, "superconducting_gap_without_4f_moments_meV": 1.3, "gap_spread_without_4f_moments_percent": 16, "london_penetration_depth_without_4f_moments_nm": 41, "coherence_length_without_4f_moments_nm": 71, "sommerfeld_coefficient_with_phonon_enhancement_mJ_per_K2_per_mol_of_formula_units": 12, "states_of_both_spins_at_fermi_level_per_eV_per_atom": 0.56, "plasma_energy_eV": 7.3, "root_mean_square_fermi_speed_1e6_m_per_s": 1.0, "coupling_weighted_logarithmic_mean_phonon_energy_meV": 7.1, "coupling_weighted_root_mean_square_phonon_energy_meV": 8.6, "lambda_times_mean_square_phonon_energy_meV2": 95, "phonon_energy_below_which_half_of_lambda_lies_meV": 6.5, "highest_phonon_energy_meV": 18}, "ground_state": {"method": "r²SCAN", "program": "our DFT code", "energy_above_hull_meV_per_atom": 42, "magnetic_order_without_4f_moments": "none"}, "notes_on_the_results": {"notes": ["The anisotropic transition temperature is from equations that let the gap vary over the Fermi surface, and follow the density of states away from the Fermi level. At a quarter of that temperature, the middle 90% of the states at the Fermi level have gaps of 1.20 to 1.42 meV, a spread of 16% of their mean.", "With an eighth of the points on the mesh for the Fermi surface, λ comes out within 1%, and the transition within 0.1 K. The full mesh's density of states is within 3% of the converged one. The phonons' own mesh wasn't refined. The phonons were calculated directly at none of the wavevectors that would double the primitive cell, so an instability there could be missed."]}, "run_times": {"this_property": ["Our DFT code, r²SCAN single point (4 atoms, 5×5×5 k-mesh): 4 s on 4 vCPUs (Intel Xeon).", "Our DFT code, r²SCAN relaxation, 2 runs (4 atoms): 5 s (500 k-points, 4 steps) and 19 s (2,048 k-points, 3 steps) on 4 vCPUs.", "Our DFT code, r²SCAN DFPT electron–phonon coupling with its ground state, Boltzmann resistivity and Eliashberg equations (4 atoms, 9×9×9 k-mesh, 3×3×3 q-mesh, 20×20×20 fine k- and q-mesh): 6.6 min on 16 vCPUs (Intel Xeon).", "Together these used 1.8 vCPU-hours."]}}